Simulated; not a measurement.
{"formula": "Rb2Ba6Sb5HO", "space_group": "I4/mcm", "property": "effective masses", "method": {"name": "r²SCAN+rVV10 without spin–orbit coupling or phonons, as the bare bands' conductivity masses, averaged over each edge's carriers at 300 K", "program": "The DFT code and BoltzTraP2 26.3.1", "known_error": "In our tests against HSE06 with spin–orbit coupling, r²SCAN's mean masses were 8% off for the electrons of 12 semiconductors and 13% off for the holes of nine, which were mostly too light."}, "notes": ["A carrier's mass is the harmonic mean over directions.", "The distance to the next band is the least at one k-point, among the states within 0.1 eV of the edge.", "Spin–orbit coupling on its heavy atoms can change the masses markedly.", "Coordinates of k are in the reciprocal axes of the conventional cell.", "The remaining notes are on the crystal's structure and ground state.", "Without spin–orbit coupling, a narrow gap in r²SCAN+rVV10 of a compound of Sb, Te, Hg or Tl can be too wide as well as too narrow."], "values": {"electron_mass_mₑ": 1.6, "electron_masses_by_direction_mₑ": {"in the ab plane": 1.2, "along c": 7.0}, "electron_density_of_states_mass_mₑ": 4.7, "effective_density_of_conduction_states_at_300_K_per_cm3": 2.6e+20, "conduction_bottom_at": "near k = (0.5, 0, 0.06)", "distance_to_the_next_conduction_band_eV": 0.0, "hole_mass_mₑ": 0.67, "hole_masses_by_direction_mₑ": {"in the ab plane": 0.45, "along c": 26}, "hole_density_of_states_mass_mₑ": 1.6, "effective_density_of_valence_states_at_300_K_per_cm3": 5.1e+19, "valence_top_at": "zone-boundary point k = (0.5, 0.5, 0)", "distance_to_the_next_valence_band_eV": 0.0}, "structure": {"cell": {"a": 8.822, "c": 28.066}, "sites": [["Rb", "8h", 0.1677, 0.6677, 0], ["Ba", "8f", 0, 0, 0.0932], ["Ba", "16l", 0.1586, 0.6586, 0.194], ["Sb", "4a", 0, 0, 0.25], ["Sb", "16l", 0.116, 0.616, 0.3974], ["O", "4b", 0, 0.5, 0.25], ["H", "4c", 0, 0, 0]], "relaxed_in": "r²SCAN+rVV10", "starting_structure": "a calculated one from the Materials Project"}, "ground_state": {"method": "r²SCAN+rVV10", "program": "dft", "energy_above_hull_meV_per_atom": 16, "magnetic_order": "none"}, "run_times": {"this_property": ["r²SCAN+rVV10 single point with band energies, 6 runs (30 atoms, 9 k-points): from 16 s (bands at 12 k-points) to 2.8 min (bands at 320 k-points) on 16 vCPUs (AMD EPYC), summing to 7.3 min.", "r²SCAN+rVV10 single point with band energies (30 atoms, 9 k-points, bands at 1 k-point): 19 s on 4 vCPUs (AMD EPYC).", "BoltzTraP2, band interpolation and Boltzmann transport (30 atoms, 10 bands, 353 irreducible k-points): 7 s on 4 vCPUs (AMD EPYC).", "Together these used 2.0 vCPU-hours."]}}